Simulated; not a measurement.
{"formula": "NiZn7", "space_group": "Fm-3m", "property": "plasma frequency and Fermi velocity", "method": {"name": "r²SCAN", "program": "The DFT code and BoltzTraP2 26.3.1", "known_error": "In our tests on 28 metals, its plasma frequencies missed the measured ones by 13% in the median and were mostly too high, most of all in the magnets Fe and FeSn, at 1.7 and 2.6 times the measured."}, "notes": ["BoltzTraP2 interpolated the bands from 1059 irreducible k-points. The sums over the Fermi surface are at 300 K, without spin–orbit coupling. The plasma frequency is Drude's, unscreened. All electrons are taken to have one mean free path λ, which isn't calculated. Correlations that make electrons heavier are left out."], "values": {"plasma_frequency_eV": 7.75, "rms_fermi_velocity_1e5_m_per_s": 11.6, "resistivity_times_mean_free_path_1e-16_ohm_m2": 9.81}, "structure": {"cell": {"a": 7.508}, "sites": [["Ni", "4a", 0, 0, 0], ["Zn", "4b", 0.5, 0.5, 0.5], ["Zn", "24d", 0, 0.25, 0.25]], "relaxed_in": "r²SCAN", "starting_structure": "a calculated one from the Alexandria database"}, "ground_state": {"method": "r²SCAN", "program": "dft", "energy_above_hull_meV_per_atom": 75, "magnetic_order": "none"}, "notes_on_the_results": {"notes": ["On their own k-mesh, these sums have 0.22 states per eV and atom at the Fermi level."]}, "run_times": {"this_property": ["r²SCAN single point with band energies, 3 runs (8 atoms, 432 k-points): from 10 s (bands at 73 k-points) to 24 s (bands at 165 k-points) on 4 vCPUs (Intel Xeon), summing to 49 s.", "r²SCAN single point with band energies, 6 runs (8 atoms, 432 k-points): from 11 s (bands at 320 k-points) to 17 s (bands at 1,059 k-points) on 16 vCPUs (Intel Xeon), summing to 82 s.", "BoltzTraP2, band interpolation and Boltzmann transport, 5 runs (8 atoms, 7 bands): from 9 s (73 irreducible k-points) to 20 s (1,059 irreducible k-points) on 4 vCPUs (AMD EPYC), summing to 62 s.", "Together these used 29 vCPU-minutes."]}}